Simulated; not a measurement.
{"formula": "Ca2Ag3F7", "space_group": "Cmc2_1", "property": "electric field gradients and quadrupole couplings", "method": {"name": "r²SCAN", "program": "dft", "known_error": "In our tests on 74 crystals, 83 quadrupole couplings of various elements lay typically 10% from the measured ones, and within 25% four times in five, though small ones can be far off."}, "notes": ["The gradients are for atoms at rest. Vzz is the tensor's principal value of largest size. A coupling is the size of eQVzz/h, for the isotope's tabulated quadrupole moment Q (Stone, IAEA, INDC(NDS)-0833, 2021). A site's number counts its element's sites in the structure's order.", "The remaining notes are on the crystal's structure and ground state.", "r²SCAN puts Cu's and Ag's filled d levels too high, so such a compound's gap is typically 1 to 2 eV too narrow, and can close."], "values": {"sites": {"Ag1": {"Vzz_1e21_V_per_m2": 5.01, "asymmetry": 0.62}, "Ag2": {"Vzz_1e21_V_per_m2": -5.81, "asymmetry": 0.07}, "Ca": {"Vzz_1e21_V_per_m2": 1.88, "asymmetry": 0.14, "Vzz_axis": "at 65° to its shortest bond (to F)", "isotope": "43Ca", "quadrupole_coupling_size_MHz": 1.85, "highest_NQR_line_MHz": 0.396}, "F1": {"Vzz_1e21_V_per_m2": 3.0, "asymmetry": 0.43}, "F2": {"Vzz_1e21_V_per_m2": 2.11, "asymmetry": 0.4}, "F3": {"Vzz_1e21_V_per_m2": -1.5, "asymmetry": 0.47}, "F4": {"Vzz_1e21_V_per_m2": -3.16, "asymmetry": 0.33}}}, "structure": {"cell": {"a": 21.08, "b": 5.689, "c": 6.081}, "sites": [["Ag", "4a", 0, 0.2208, 0], ["Ag", "8b", 0.2158, 0.3024, 0.1487], ["Ca", "8b", 0.102, 0.249, 0.5662], ["F", "4a", 0, 0.3799, 0.6209], ["F", "8b", 0.0698, 0.0548, 0.2684], ["F", "8b", 0.1393, 0.4509, 0.8585], ["F", "8b", 0.1951, 0.0802, 0.4679]], "relaxed_in": "r²SCAN", "starting_structure": "a calculated one from the Alexandria database"}, "ground_state": {"method": "r²SCAN", "program": "dft", "energy_above_hull_meV_per_atom": 74, "magnetic_order": "none"}, "notes_on_the_results": {"notes": ["Among the atoms of Ca, Vzz lies along 4 different directions."]}, "run_times": {"this_property": ["r²SCAN single point with electric field gradients (24 atoms, 144 k-points): 20 s on 16 vCPUs (AMD EPYC)."]}}